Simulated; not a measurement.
{"formula": "Li2FeCl4", "space_group": "Imma", "property": "band gap", "method": {"name": "HSE06, without phonons or spin–orbit coupling", "program": "dft", "known_error": "In our tests on 44 magnetic insulators of 3d metals, HSE06 missed the measured gap, mostly an edge of absorption, by 0.7 eV on average, and was usually too wide."}, "notes": ["Whether the gap is direct is judged in the zone of the magnetic cell, which is twice as large as the crystal's primitive cell and folds its bands.", "Excitations within a partly filled d shell can absorb light far below this gap.", "The remaining notes are on the crystal's structure and ground state.", "r²SCAN+U can choose the wrong magnetic order, or give one to a crystal that really has none."], "structure": {"cell": {"a": 7.353, "b": 7.448, "c": 10.241}, "sites": [["Li", "4c", 0.25, 0.25, 0.25], ["Li", "4e", 0, 0.25, 0.6358], ["Fe", "4a", 0, 0, 0], ["Cl", "8h", 0, 0.0142, 0.2373], ["Cl", "8i", 0.2346, 0.25, 0.0004]], "relaxed_in": "r²SCAN+U (U = 2.5 eV on Fe)", "starting_structure": "a calculated one from the Materials Project"}, "values": {"band_gap_eV": 3.98, "gap_type": "direct", "least_direct_gap_eV": 3.98, "sizes_of_the_largest_moments_within_atomic_spheres_μB": {"Fe": 3.61}}, "ground_state": {"method": "r²SCAN+U", "program": "dft", "energy_above_hull_meV_per_atom": 0, "band_gap_eV": 3.39, "magnetic_order": "antiferromagnetic"}, "run_times": {"this_property": ["HSE06 single point with band energies (28 atoms, 12 k-points, bands at 7 k-points, spin-polarised): 70 s on 16 vCPUs (Intel Xeon)."]}}